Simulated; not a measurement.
{"series": "Guests put into the same voids of amorphous Ti₃₅Al₁₅N₅₀, in which only the guest changes", "guest": "Si", "host": "amorphous Ti₃₅Al₁₅N₅₀", "what": "One extra Si atom, put in turn into each cell's roomiest void and the roomiest that lies 4.5 Å or more from that, and the lowest way that was found out of the place in which it comes to rest. That can be the site of a host atom, which it has pushed away. These are single hops, often uphill or with neighbours moving too, and not a path across the film.", "method": "Plane-wave PAW DFT in our DFT code, in neutral cells at the host's own lattice, with a Gaussian smearing of 0.1 eV and no vibrational terms. r²SCAN relaxed the atoms to about 0.025 eV/Å, and ran climbing-image elastic bands to 0.06, at the one k-point (¼, ¼, ¼) and without the program's default test that a top has only one unstable direction. Its energies are single points with a search for lower electronic states, on a shifted 2×2×2 mesh, with a smooth cutoff centred on 510 eV, and are extrapolated to no smearing. PBEsol and RPBE have the same structures, scaled to the host's volume in that functional, with no relaxation or search of their own, so a very low barrier can come out negative. They start from r²SCAN's state, or for a foreign guest from V to Ni afresh, with a moment on it.", "search": "The learned potential PET-MAD-S 1.6 let the guest fall, up to six times, to any lower state that it found within 2 Å or behind a barrier under 0.3 eV. It then pulled it in up to 16 directions until it rested in a well 2 Å or more away, and relaxed up to six of those paths. r²SCAN ran up to four of the lowest. From r²SCAN's start, another learned potential then made bands to up to 32 points around the guest, and r²SCAN ran up to three of the lowest. Where r²SCAN met a lower start, both searches proposed again from there, for up to six rounds in all. r²SCAN's lowest band from the last start that moves the guest 1.8 Å or more is given, with any that ends in a well preferred.", "definitions": "The solution energy is the cell's with the guest, less the host's and that of an atom of the guest's element. Where the host relaxed to a lower state once the guest was taken out, that state is the reference (host_settled_by_eV). The barrier is the path's top over its start, and the top over the element is the sum of those two. Any settling of the glass along the path counts in its top and end. Where the guest's resting place includes the chief moves of a still lower state, which the same cell reached once a guest was taken out in another run, that one is the reference (host_settled_in_another_run_by_eV). An element's reference is its crystal, relaxed in each functional: diamond-type Si. A rate is (kT/h) exp(−barrier/kT), with that prefactor assumed, for a guest that is already at the start. It ignores the hop back, and so is no rate of diffusion. Neighbours lie within 0.45 Å of the sum of the two covalent radii. Charges and volumes are Bader's, and are null where the program warned of unstable basins at or beside the guest, and for Be, whose charges proved erratic. Moments are Hirshfeld's, and in a host that is otherwise no magnet a small one on the cell alone may be an artefact. atoms_near lists those within 3.6 Å of the guest, by their x, y and z from it in Å. band is at the one k-point, and gives each image's distance of the guest from its start in Å, and its energy in eV. Of the other bands, an unfinished one was usually stopped as too high, so its top is no saddle, and one to no well ends under 0.05 eV below its top. band's_warnings are the program's own codes. estimated_change_at_a_relaxed_volume_eV comes from the pressures and the bulk modulus, and isn't included in any value.", "lab_check": "This missed its check. It rests on three loose measurements of Cu's activation energy, with a mark of 25% on average. The last probably includes the energy of solution, and our mean top over the element is 58% under it. We found no value that we could use for amorphous Ta–N, Ta–Si–N, Ti–Si–N, W–N or a carbide. In 32 scored cases in metallic glasses the same barrier was on average 53% off, and too low in all. So these single hops' barriers and rates shouldn't be taken for those of long-range diffusion. No solution energy was checked.", "known_errors": "Sites differ, so in nitrides and carbides a case's mean solution energy has a standard error of about 0.24 eV (34% of its typical size), and its mean barrier one of 0.23 eV (18%). In other hosts those are 0.16 eV (26%) and 0.18 eV (16%). A missed path leaves a barrier too high, and a missed site leaves a solution energy too high and usually its barrier too low. A settling of the glass that no run exposed counts as binding, and leaves a solution energy too low. The later rounds of the search lowered the first round's top by over 0.1 eV in 161 of 791 voids. In 5% of hops the motion across the top is chiefly the host's, so the barrier of the guest's own step may differ. In 15 cases, a search twice as hard from another seed moved 90 solution energies by a mean of 0.24 eV (31% of their mean size): 22 down and 14 up by over 0.1 eV, and at worst by 2.0. It moved 88 barriers by a mean of 0.29 eV (22% of their mean size): 22 down and 24 up by over 0.1 eV, and at worst by 2.5. It moved those 15 cases' mean barriers by a mean of 0.16 eV (12% of their mean size). Going from the one k-point to the mesh moved 1309 barriers of voids and vacancies by a mean of 0.05 eV (5% of their mean size), and a 3×3×3 mesh then moved 16 voids' barriers by a mean of 0.02 eV (1% of their mean size). VASP's r²SCAN, on the same structures, differed from 23 barriers by a mean of 0.005 eV (0.5% of their mean size). The test of a top's order left 13 voids' barriers unchanged, 12 of them in metallic glasses. Three more, in trial cells of nitrides, gave no comparison, as the repeat found a lower start. No larger cell was tried.", "the_host": {"cells": "3 periodic cells with no surface, chosen from four or five for a low energy and no strong Bragg peak, though so small a cell can be partly ordered or demixed. Learned potentials quenched them from the melt (NEP89, under 1 GPa, at about 400 K/ps; PET-MAD-S 1.6 at about 200 K/ps), with springs to keep hot anions from pairing. The learned PET-MAD-S 1.6 annealed each briefly and kept whichever of 430 or more local disturbances, swaps of unlike atoms among them, lowered it, and r²SCAN relaxed it to about zero stress. Such a glass can still settle further, and a deposited film can be more porous, less pure or crystalline.", "atoms_in_a_cell": {"Al": 18, "N": 60, "Ti": 42}, "in_r²SCAN_without_spin": {"density_g_cm3": 4.16, "one_cell's_rough_bulk_modulus_GPa": 170, "states_at_the_Fermi_level_per_eV_and_atom": 0.29, "mean_Bader_charges_e": {"Al": 2.34, "N": -1.94, "Ti": 1.77}}}, "over_the_voids": {"solution_energy_eV": {"count": 6, "mean": {"r²SCAN": 0.77, "PBEsol": 0.2, "RPBE": 0.8}, "r²SCAN's_range": [0.23, 1.93], "r²SCAN's_standard_error": 0.28, "methods'_agreement_beyond_0.05_eV": {"on_each_member's_sign": {"agree": 2, "disagree": 3, "too_close_to_tell": 1}, "on_each_pair's_order": {"agree": 9, "disagree": 4, "too_close_to_tell": 2}}}, "barrier_eV": {"count": 6, "mean": {"r²SCAN": 1.67, "PBEsol": 1.6, "RPBE": 1.44}, "r²SCAN's_range": [1.41, 2.25], "r²SCAN's_standard_error": 0.13, "methods'_agreement_beyond_0.05_eV": {"on_each_member's_sign": {"agree": 6, "disagree": 0}, "on_each_pair's_order": {"agree": 7, "disagree": 7, "too_close_to_tell": 1}}}, "top_over_the_element_eV": {"count": 6, "mean": {"r²SCAN": 2.43, "PBEsol": 1.8, "RPBE": 2.25}, "r²SCAN's_range": [1.72, 3.43], "r²SCAN's_standard_error": 0.3, "methods'_agreement_beyond_0.05_eV": {"on_each_member's_sign": {"agree": 6, "disagree": 0}, "on_each_pair's_order": {"agree": 12, "disagree": 2, "too_close_to_tell": 1}}}}, "voids": [{"cell": 1, "solution_energy_eV": {"PBEsol": -0.16, "RPBE": 0.35}, "barrier_eV": {"r²SCAN": 1.52, "PBEsol": 1.37, "RPBE": 1.43}, "top_over_the_element_eV": {"PBEsol": 1.21, "RPBE": 1.79}, "end_over_start_eV": {"r²SCAN": 1.14, "PBEsol": 0.63, "RPBE": 1.12}, "log10_of_the_hop's_rate_per_s": {"100 °C": {"r²SCAN": -7.7, "PBEsol": -5.6, "RPBE": -6.5, "spread": 2.1}, "400 °C": {"r²SCAN": 1.7, "PBEsol": 2.9, "RPBE": 2.4, "spread": 1.2}}, "host_settled_in_another_run_by_eV": {"r²SCAN": 0.12}, "in_r²SCAN": {"start's_distance_from_the_void_Å": 3.2, "at_the_start": {"neighbours": {"Al": {"count": 1, "shortest_Å": 2.57, "mean_Å": 2.57}, "N": {"count": 4, "shortest_Å": 1.71, "mean_Å": 1.74}, "Ti": {"count": 3, "shortest_Å": 2.67, "mean_Å": 2.84}}, "charge_e": 3.15, "volume_Å³": 3.2, "moment_μB": 0.0, "cell's_moment_μB": 0.5}, "host_atoms_displaced_over_1_Å_at_the_start": {"Al": 2, "Ti": 2}, "rise_in_the_cell's_pressure_on_insertion_GPa": 2.11, "estimated_change_at_a_relaxed_volume_eV": {"solution_energy": -0.11, "barrier": 0.01}, "at_the_top": {"neighbours": {"N": {"count": 3, "shortest_Å": 1.68, "mean_Å": 1.7}, "Ti": {"count": 2, "shortest_Å": 2.49, "mean_Å": 2.81}}, "charge_e": 2.9, "volume_Å³": 4.8, "moment_μB": 0.1, "cell's_moment_μB": 1.2, "atoms_near": "N 1.15 1.22 0.06; N -1.03 -0.70 -1.13; N 0.22 -1.26 1.19; N -2.06 1.19 0.67; Ti -1.63 -0.31 1.85; Al 1.27 1.93 -1.81; N 1.58 0.21 -2.53; N -0.54 2.03 -2.21; Al -0.10 -3.03 0.37; Ti -0.82 0.24 -3.01; N 0.91 -2.72 -1.29; Al -0.98 -2.45 -1.94; Ti 2.17 -1.74 1.74; Ti -2.98 -0.82 -1.42; N 3.30 -0.97 0.10; Ti 1.89 2.85 0.79; Al 1.45 -1.60 -2.83"}, "moving_most_across_the_top": "N, 2.5 Å from the guest", "at_the_end": {"neighbours": {"N": {"count": 4, "shortest_Å": 1.74, "mean_Å": 1.78}, "Ti": {"count": 3, "shortest_Å": 2.75, "mean_Å": 2.9}}, "charge_e": 3.1, "volume_Å³": 3.5, "moment_μB": 0.0}, "jump_Å": 2.02, "neighbours_left_behind": 5, "other_atoms_that_moved_over_1_Å": [], "band": [[0.0, 0.0], [0.3, 0.49], [0.9, 1.14], [1.3, 1.55], [1.5, 0.99], [1.6, 0.73], [1.6, 1.07], [1.8, 1.12], [1.8, 0.69], [2.1, 1.24], [2.0, 1.1]], "band's_warnings": ["neb_end_point"], "other_bands'_tops_eV": ["1.62", "1.73 (unfinished)", "1.78 (unfinished)", "2.58 (unfinished)", "3.52 (unfinished)"], "moved_with_spin": false, "rise_in_the_cell's_pressure_from_start_to_top_GPa": -0.06}}, {"cell": 1, "solution_energy_eV": {"r²SCAN": 0.31, "PBEsol": -0.22, "RPBE": 0.4}, "barrier_eV": {"r²SCAN": 1.41, "PBEsol": 1.56, "RPBE": 1.28}, "top_over_the_element_eV": {"r²SCAN": 1.72, "PBEsol": 1.34, "RPBE": 1.68}, "end_over_start_eV": {"r²SCAN": 0.43, "PBEsol": 0.66, "RPBE": 0.46}, "log10_of_the_hop's_rate_per_s": {"100 °C": {"r²SCAN": -6.1, "PBEsol": -8.1, "RPBE": -4.4, "spread": 3.7}, "400 °C": {"r²SCAN": 2.6, "PBEsol": 1.5, "RPBE": 3.6, "spread": 2.1}}, "in_r²SCAN": {"start's_distance_from_the_void_Å": 0.6, "at_the_start": {"neighbours": {"Al": {"count": 1, "shortest_Å": 2.67, "mean_Å": 2.67}, "N": {"count": 3, "shortest_Å": 1.77, "mean_Å": 1.79}, "Ti": {"count": 2, "shortest_Å": 2.51, "mean_Å": 2.73}}, "charge_e": 1.94, "volume_Å³": 9.9, "moment_μB": 0.0, "cell's_moment_μB": 0.8}, "host_atoms_displaced_over_1_Å_at_the_start": {}, "rise_in_the_cell's_pressure_on_insertion_GPa": 0.24, "estimated_change_at_a_relaxed_volume_eV": {"solution_energy": -0.01, "barrier": -0.05}, "at_the_top": {"neighbours": {"Al": {"count": 1, "shortest_Å": 2.47, "mean_Å": 2.47}, "N": {"count": 1, "shortest_Å": 2.24, "mean_Å": 2.24}, "Ti": {"count": 3, "shortest_Å": 2.3, "mean_Å": 2.45}}, "charge_e": -0.9, "volume_Å³": 21.4, "moment_μB": 0.0, "cell's_moment_μB": 1.0, "atoms_near": "N -2.04 -0.15 0.91; Ti -1.20 -1.94 -0.32; Al -0.26 1.99 -1.44; Ti 1.90 1.28 0.94; Ti 1.42 -1.91 0.98; N 1.66 2.14 -0.97; Al 1.38 -1.75 -1.85; N 2.18 -0.34 1.99; N -1.33 1.02 -2.63; N -1.64 2.71 -0.44; Al -2.88 1.40 0.08; Ti -0.64 -0.73 -3.08; N 0.42 -3.19 -0.47; Al -1.61 -0.27 2.84; Ti 2.79 0.44 -1.71; N -2.09 -1.92 -2.01; N 0.89 1.84 2.92"}, "moving_most_across_the_top": "the guest", "at_the_end": {"neighbours": {"Al": {"count": 2, "shortest_Å": 2.47, "mean_Å": 2.58}, "N": {"count": 1, "shortest_Å": 1.86, "mean_Å": 1.86}, "Ti": {"count": 5, "shortest_Å": 2.46, "mean_Å": 2.6}}, "charge_e": -0.61, "volume_Å³": 19.8, "moment_μB": 0.0, "cell's_moment_μB": 1.2}, "jump_Å": 2.6, "neighbours_left_behind": 4, "other_atoms_that_moved_over_1_Å": [], "band": [[0.0, 0.0], [0.4, 0.65], [0.8, 0.7], [1.1, 1.17], [1.6, 1.32], [2.3, 0.65], [2.6, 0.37], [2.7, 0.39], [2.6, 0.44], [2.6, 0.45], [2.6, 0.47]], "band's_warnings": ["neb_end_point"], "other_bands'_tops_eV": ["1.32", "1.79 (unfinished)", "1.86 (unfinished)", "3.23 (unfinished)"], "moved_with_spin": false, "rise_in_the_cell's_pressure_from_start_to_top_GPa": 0.84}}, {"cell": 2, "took_the_site_of_a_host_atom": "Ti", "solution_energy_eV": {"r²SCAN": 1.93, "PBEsol": 1.32, "RPBE": 1.91}, "barrier_eV": {"r²SCAN": 1.5, "PBEsol": 1.45, "RPBE": 1.34}, "top_over_the_element_eV": {"r²SCAN": 3.43, "PBEsol": 2.77, "RPBE": 3.25}, "end_over_start_eV": {"r²SCAN": 0.96, "PBEsol": 0.95, "RPBE": 0.67}, "log10_of_the_hop's_rate_per_s": {"100 °C": {"r²SCAN": -7.4, "PBEsol": -6.7, "RPBE": -5.1, "spread": 2.3}, "400 °C": {"r²SCAN": 1.9, "PBEsol": 2.3, "RPBE": 3.2, "spread": 1.3}}, "in_r²SCAN": {"start's_distance_from_the_void_Å": 2.3, "at_the_start": {"neighbours": {"N": {"count": 4, "shortest_Å": 1.73, "mean_Å": 1.75}, "Ti": {"count": 5, "shortest_Å": 2.81, "mean_Å": 2.97}}, "charge_e": 3.13, "volume_Å³": 3.4, "moment_μB": 0.0, "cell's_moment_μB": 0.5, "atoms_near": "N -1.19 0.95 0.82; N 1.05 -0.61 1.25; N 1.01 0.65 -1.28; N -0.98 -1.12 -0.96; Ti 0.62 -2.71 -0.44; Ti 2.84 0.38 -0.52; Al -1.12 2.69 0.05; Ti -2.87 0.52 -0.53; Ti -1.17 0.34 -2.77; N -1.79 1.95 -1.58; Ti -2.25 -0.39 2.13; Al 0.84 0.15 3.06; Ti -2.29 -2.48 -0.02; N 2.63 -2.12 -0.51; Ti 2.70 -1.64 1.33; N -1.76 -2.38 1.80; Ti 1.37 0.40 -3.22"}, "host_atoms_displaced_over_1_Å_at_the_start": {"Ti": 1}, "rise_in_the_cell's_pressure_on_insertion_GPa": 0.97, "estimated_change_at_a_relaxed_volume_eV": {"solution_energy": -0.02, "barrier": -0.02}, "at_the_top": {"neighbours": {"N": {"count": 3, "shortest_Å": 1.72, "mean_Å": 1.73}, "Ti": {"count": 1, "shortest_Å": 2.59, "mean_Å": 2.59}}, "charge_e": 2.43, "volume_Å³": 8.0, "moment_μB": 0.0, "cell's_moment_μB": 0.5, "atoms_near": "N 0.49 -0.10 -1.65; N -1.55 0.57 0.49; N 0.55 -1.30 1.01; Ti 2.43 -0.10 -0.90; Al 0.40 -0.35 2.76; Al -1.57 2.32 -0.30; N -2.18 -1.42 -1.72; Ti 0.32 -3.09 -0.70; Ti -2.68 -0.81 1.73; N -2.23 1.55 -1.92; Ti 2.33 -2.16 0.99; Ti -3.23 0.07 -0.89; N -0.08 3.23 -0.96; N 1.78 0.92 2.77; Ti -1.59 -0.11 -3.11; N -0.36 2.93 1.93; Ti 3.00 1.42 1.21; N 2.90 1.88 -0.78; N 2.32 -2.53 -0.88"}, "moving_most_across_the_top": "the guest", "at_the_end": {"neighbours": {"Al": {"count": 2, "shortest_Å": 2.73, "mean_Å": 2.74}, "N": {"count": 3, "shortest_Å": 1.77, "mean_Å": 1.8}, "Ti": {"count": 4, "shortest_Å": 2.51, "mean_Å": 2.55}}, "charge_e": 1.82, "volume_Å³": 9.3, "moment_μB": 0.0}, "jump_Å": 2.31, "neighbours_left_behind": 6, "other_atoms_that_moved_over_1_Å": ["Ti 2.6"], "band": [[0.0, 0.0], [0.1, 0.59], [0.7, 1.48], [0.9, 1.43], [1.2, 1.2], [1.4, 0.95], [1.5, 1.04], [1.7, 1.15], [1.8, 1.02], [2.0, 1.31], [2.3, 0.93]], "other_bands'_tops_eV": ["1.48", "1.48", "1.54", "2.55 (unfinished)", "3.44 (unfinished)"], "moved_with_spin": false, "rise_in_the_cell's_pressure_from_start_to_top_GPa": 0.4}}, {"cell": 2, "solution_energy_eV": {"r²SCAN": 1.28, "PBEsol": 0.73, "RPBE": 1.3}, "barrier_eV": {"r²SCAN": 1.8, "PBEsol": 1.63, "RPBE": 1.58}, "top_over_the_element_eV": {"r²SCAN": 3.07, "PBEsol": 2.36, "RPBE": 2.88}, "end_over_start_eV": {"r²SCAN": 1.73, "PBEsol": 1.54, "RPBE": 1.56}, "log10_of_the_hop's_rate_per_s": {"100 °C": {"r²SCAN": -11.4, "PBEsol": -9.2, "RPBE": -8.4, "spread": 3.0}, "400 °C": {"r²SCAN": -0.3, "PBEsol": 0.9, "RPBE": 1.3, "spread": 1.6}}, "host_settled_by_eV": {"r²SCAN": 0.14}, "in_r²SCAN": {"start's_distance_from_the_void_Å": 1.2, "at_the_start": {"neighbours": {"Al": {"count": 3, "shortest_Å": 2.43, "mean_Å": 2.62}, "N": {"count": 4, "shortest_Å": 1.72, "mean_Å": 1.75}}, "charge_e": 3.14, "volume_Å³": 3.2, "moment_μB": 0.0, "cell's_moment_μB": 0.8, "atoms_near": "N 0.81 1.08 -1.06; N -1.73 -0.04 -0.23; N 0.53 -1.67 0.12; N 0.38 0.47 1.68; Al -0.08 -1.40 1.99; Al 0.82 -0.21 -2.53; Al -0.21 2.24 1.59; Al -2.47 1.61 -0.72; N -1.00 -0.94 -2.81; Al 2.21 2.31 -0.41; N -1.95 -1.34 2.26; Al -3.08 -0.56 0.96; Ti -2.44 -1.58 -1.52; Al -0.10 -3.30 -0.56; N -1.98 2.61 0.85; Ti -0.11 3.10 -1.48; N 2.45 -0.96 -2.28; Ti 2.84 -2.02 -0.11; Ti 2.16 0.82 2.70"}, "host_atoms_displaced_over_1_Å_at_the_start": {"Al": 2, "N": 2}, "rise_in_the_cell's_pressure_on_insertion_GPa": 1.21, "estimated_change_at_a_relaxed_volume_eV": {"solution_energy": -0.08, "barrier": 0.03}, "at_the_top": {"neighbours": {"Al": {"count": 1, "shortest_Å": 2.53, "mean_Å": 2.53}, "N": {"count": 1, "shortest_Å": 1.74, "mean_Å": 1.74}, "Ti": {"count": 4, "shortest_Å": 2.47, "mean_Å": 2.6}}, "charge_e": 0.52, "volume_Å³": 13.6, "moment_μB": 0.0, "cell's_moment_μB": 0.2, "atoms_near": "N -1.41 0.58 0.85; N 1.96 -0.45 1.40; Ti 1.10 -1.78 -1.31; Ti 0.82 1.16 2.09; Al -2.17 -1.18 0.55; N -1.11 1.41 -1.88; Ti 2.51 0.87 -0.06; N 1.06 2.43 0.37; Ti 0.71 -1.82 1.91; N -1.95 -1.49 -1.31; Al -2.03 1.89 -0.31; Al 0.36 2.57 -1.47; Al -1.30 -0.32 -2.66; N 2.74 -0.66 -1.45; N -0.13 -0.30 3.22; N -1.25 -2.51 1.67; N 0.46 -0.78 -3.26; N 1.70 -2.99 0.33; Al 1.98 0.29 -2.97"}, "moving_most_across_the_top": "the guest", "at_the_end": {"neighbours": {"Al": {"count": 1, "shortest_Å": 2.59, "mean_Å": 2.59}, "N": {"count": 2, "shortest_Å": 1.75, "mean_Å": 1.85}, "Ti": {"count": 4, "shortest_Å": 2.46, "mean_Å": 2.58}}, "charge_e": 0.93, "volume_Å³": 12.5, "moment_μB": 0.0, "cell's_moment_μB": 0.3}, "jump_Å": 2.38, "neighbours_left_behind": 5, "other_atoms_that_moved_over_1_Å": ["N 1.6", "N 1.5", "Al 1.1"], "band": [[0.0, 0.0], [0.6, 1.61], [1.2, 1.14], [1.4, 0.72], [1.3, 0.84], [1.3, 0.82], [1.4, 0.75], [1.5, 1.04], [1.8, 1.29], [2.2, 1.76], [2.4, 1.71]], "other_bands'_tops_eV": ["1.92 (unfinished)", "1.95 (unfinished)", "1.96 (unfinished)", "2.96 (unfinished)", "2.28 (unfinished)"], "moved_with_spin": false, "rise_in_the_cell's_pressure_from_start_to_top_GPa": -0.32}}, {"cell": 3, "solution_energy_eV": {"r²SCAN": 0.4, "PBEsol": -0.04, "RPBE": 0.35}, "barrier_eV": {"r²SCAN": 2.25, "PBEsol": 1.81, "RPBE": 2.0}, "top_over_the_element_eV": {"r²SCAN": 2.66, "PBEsol": 1.77, "RPBE": 2.34}, "end_over_start_eV": {"r²SCAN": 1.7, "PBEsol": 1.3, "RPBE": 1.54}, "log10_of_the_hop's_rate_per_s": {"100 °C": {"r²SCAN": -17.6, "PBEsol": -11.5, "RPBE": -14.1, "spread": 6.1}, "400 °C": {"r²SCAN": -3.7, "PBEsol": -0.4, "RPBE": -1.8, "spread": 3.3}}, "in_r²SCAN": {"start's_distance_from_the_void_Å": 2.0, "at_the_start": {"neighbours": {"N": {"count": 1, "shortest_Å": 1.84, "mean_Å": 1.84}, "Ti": {"count": 6, "shortest_Å": 2.6, "mean_Å": 2.74}}, "charge_e": -0.17, "volume_Å³": 20.4, "moment_μB": 0.0, "cell's_moment_μB": 1.3, "atoms_near": "N 0.32 1.80 -0.16; Ti -2.59 -0.29 0.00; Ti -0.57 1.94 1.69; Ti 0.24 -0.49 2.63; Ti -1.73 1.84 -1.01; Ti 2.40 0.51 1.22; N -1.78 -2.14 -0.54; Al 0.94 1.99 -1.86; N 1.77 -1.45 1.79; Ti 2.23 -2.11 0.03; N -2.50 1.70 1.01; N -2.58 0.19 -1.91; N 1.27 1.32 2.73; N 1.51 -2.20 -2.02; N 3.31 -0.31 -0.49; Ti -0.29 -3.21 -1.14; Al 2.61 -0.66 -2.19; N -1.37 0.52 3.20"}, "host_atoms_displaced_over_1_Å_at_the_start": {"N": 1}, "rise_in_the_cell's_pressure_on_insertion_GPa": 1.68, "estimated_change_at_a_relaxed_volume_eV": {"solution_energy": -0.07, "barrier": 0.01}, "at_the_top": {"neighbours": {"Al": {"count": 1, "shortest_Å": 2.53, "mean_Å": 2.53}, "N": {"count": 2, "shortest_Å": 1.77, "mean_Å": 2.01}, "Ti": {"count": 4, "shortest_Å": 2.56, "mean_Å": 2.63}}, "charge_e": 0.51, "volume_Å³": 16.3, "moment_μB": 0.0, "cell's_moment_μB": 1.1, "atoms_near": "N -0.66 -0.07 -1.64; N -1.57 -1.30 0.97; Al -2.28 -0.69 -0.85; Ti 1.48 1.48 1.47; Ti -1.48 1.83 -1.13; Ti 2.10 -1.23 0.99; Ti 0.98 -1.19 -2.25; N 0.93 -0.06 2.71; Al -0.25 -1.56 2.45; N -2.89 0.84 0.12; N 2.25 -1.86 -0.86; N 2.99 0.62 0.49; N 0.85 -2.75 1.54; Ti -1.83 2.30 1.62; N -0.04 2.62 2.09; Al -2.97 -0.19 1.70"}, "moving_most_across_the_top": "the guest", "at_the_end": {"neighbours": {"Al": {"count": 1, "shortest_Å": 2.76, "mean_Å": 2.76}, "N": {"count": 2, "shortest_Å": 1.79, "mean_Å": 1.8}, "Ti": {"count": 4, "shortest_Å": 2.58, "mean_Å": 2.71}}, "charge_e": 0.94, "volume_Å³": 13.9, "moment_μB": 0.0, "cell's_moment_μB": 0.5}, "jump_Å": 3.14, "neighbours_left_behind": 5, "other_atoms_that_moved_over_1_Å": ["Al 1.3"], "band": [[0.0, 0.0], [0.4, 0.37], [0.9, 0.52], [1.3, 0.58], [1.7, 0.86], [2.2, 1.56], [2.7, 2.18], [3.1, 1.75], [3.1, 1.64]], "other_bands'_tops_eV": ["2.14 (to no well)", "3.08 (unfinished)"], "moved_with_spin": false, "rise_in_the_cell's_pressure_from_start_to_top_GPa": -0.12}}, {"cell": 3, "solution_energy_eV": {"r²SCAN": 0.23, "PBEsol": -0.41, "RPBE": 0.51}, "barrier_eV": {"r²SCAN": 1.51, "PBEsol": 1.76, "RPBE": 1.03}, "top_over_the_element_eV": {"r²SCAN": 1.74, "PBEsol": 1.35, "RPBE": 1.55}, "end_over_start_eV": {"r²SCAN": 1.08, "PBEsol": 1.23, "RPBE": 0.9}, "log10_of_the_hop's_rate_per_s": {"100 °C": {"r²SCAN": -7.6, "PBEsol": -10.9, "RPBE": -1.1, "spread": 9.8}, "400 °C": {"r²SCAN": 1.8, "PBEsol": -0.1, "RPBE": 5.4, "spread": 5.5}}, "in_r²SCAN": {"start's_distance_from_the_void_Å": 2.4, "at_the_start": {"neighbours": {"N": {"count": 4, "shortest_Å": 1.71, "mean_Å": 1.76}, "Ti": {"count": 5, "shortest_Å": 2.61, "mean_Å": 2.87}}, "charge_e": 3.13, "volume_Å³": 3.3, "moment_μB": 0.0, "atoms_near": "N -0.77 0.59 1.41; N -0.80 -1.46 -0.46; N -0.63 1.04 -1.28; N 1.68 -0.64 0.29; Ti 0.55 -2.47 0.62; N 1.44 2.14 0.88; Ti -2.19 -0.38 -1.60; Ti 0.62 2.61 -1.04; N 2.10 1.17 -1.76; Al 0.09 2.01 2.21; Ti 2.81 1.04 0.18; N 0.64 -1.71 2.48; Ti -2.75 0.33 1.40; Al -0.56 -0.46 3.10; Ti -0.28 1.23 -3.20; Ti 2.55 -1.05 2.22"}, "host_atoms_displaced_over_1_Å_at_the_start": {"Ti": 2}, "rise_in_the_cell's_pressure_on_insertion_GPa": -0.4, "estimated_change_at_a_relaxed_volume_eV": {"solution_energy": 0.0, "barrier": -0.07}, "at_the_top": {"neighbours": {"Al": {"count": 1, "shortest_Å": 2.77, "mean_Å": 2.77}, "N": {"count": 3, "shortest_Å": 1.62, "mean_Å": 1.68}, "Ti": {"count": 4, "shortest_Å": 2.46, "mean_Å": 2.84}}, "charge_e": 2.89, "volume_Å³": 5.1, "moment_μB": 0.0, "atoms_near": "N -0.44 -1.24 0.95; N 1.27 0.99 0.48; N -0.66 0.31 -1.58; Ti 0.47 2.07 -1.25; Al 0.88 1.31 2.28; Al -2.28 1.40 -0.85; Ti -2.44 -1.05 1.12; Ti -1.69 -1.41 -2.04; Ti 0.72 -2.94 0.15; N 2.36 -1.93 0.10; N 2.45 0.00 -1.95; N -0.60 -2.78 -1.36; Al -0.16 -1.64 2.85; Ti 3.46 -0.34 -0.18; Ti -0.01 0.48 -3.52; N -0.72 2.21 2.70; N 0.52 -0.05 3.55"}, "moving_most_across_the_top": "the guest", "at_the_end": {"neighbours": {"Al": {"count": 2, "shortest_Å": 2.45, "mean_Å": 2.56}, "N": {"count": 2, "shortest_Å": 1.72, "mean_Å": 1.78}, "Ti": {"count": 4, "shortest_Å": 2.48, "mean_Å": 2.74}}, "charge_e": 0.74, "volume_Å³": 16.4, "moment_μB": 0.0}, "jump_Å": 2.54, "neighbours_left_behind": 4, "other_atoms_that_moved_over_1_Å": [], "band": [[0.0, 0.0], [0.1, 0.13], [0.7, 0.3], [0.7, 0.54], [0.8, 0.65], [1.2, 1.54], [1.6, 1.48], [2.0, 1.24], [2.4, 1.03], [2.4, 1.14], [2.5, 1.06]], "band's_warnings": ["neb_end_point"], "other_bands'_tops_eV": ["2.33 (unfinished)", "2.51 (unfinished)", "2.54 (unfinished)", "2.85 (unfinished)", "2.98 (unfinished)"], "moved_with_spin": false, "rise_in_the_cell's_pressure_from_start_to_top_GPa": 2.09}}], "run_times": ["a search for paths on the learned potential PET-MAD-S 1.6 (121 atoms): 6,921 s on 16 vCPUs (AMD EPYC).", "r²SCAN relaxations and elastic bands in our DFT code, for a guest in a void, 14 runs (121 atoms): 29 to 228 s each on one H100.", "searches for saddles and their ends with a learned potential, and not DFT, 7 runs (121 atoms): 81 to 225 s each on one shared H100.", "a search for paths on the learned potential PET-MAD-S 1.6 (121 atoms): 1,879 s on 4 vCPUs (Intel Xeon).", "searches for lower electronic states, and single points in r²SCAN, PBEsol and RPBE, in our DFT code, 8 runs (120 to 121 atoms): 42 to 181 s each on one H100.", "r²SCAN relaxation of an element's crystal in our DFT code (2 atoms): 6 s on 8 vCPUs (AMD EPYC).", "PBEsol relaxation of an element's crystal in our DFT code (2 atoms): 5 s on 8 vCPUs (AMD EPYC).", "RPBE relaxation of an element's crystal in our DFT code (2 atoms): 6 s on 8 vCPUs (AMD EPYC).", "searches for lower electronic states, and single points in r²SCAN, PBEsol and RPBE, in our DFT code, 2 runs (120 atoms): 34 to 71 s each on one H200."]}